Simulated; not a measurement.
{"formula": "BaSeCl", "space_group": "Immm", "property": "band gap", "method": {"name": "HSE06, without phonons or spin–orbit coupling, but for the values that name the coupling", "program": "dft", "known_error": "In our tests on 150 semiconductors to which it gave 1 to 4 eV, HSE06 missed the measured gap by 0.3 eV on average, and was up to about 1 eV too narrow in ionic ones."}, "notes": ["HSE06's band edges were sought on its k-mesh, at points where the ground state's bands lie at or near their edges, and where its own levels pointed to a narrower gap. So a place that symmetry doesn't fix is usually taken from those bands, and is only rough.", "In our tests on 16 gaps under 4 eV, HSE06 with the coupling was 0.2 eV narrower than measured on average, and it can be 1 eV narrower in an ionic crystal.", "Coordinates of k are in the reciprocal axes of the conventional cell."], "values": {"band_gap_eV": 2.16, "gap_type": "indirect", "valence_top_at": "zone-boundary point k = (0, 0, 1)", "conduction_bottom_at": "near k = (0, 0.5, 0)", "least_direct_gap_eV": 2.6, "least_direct_gap_at": "near k = (0, 0.5, 0)", "band_gap_with_spin_orbit_eV": 2.07}, "structure": {"cell": {"a": 4.596, "b": 5.783, "c": 15.043}, "sites": [["Ba", "4i", 0, 0, 0.3599], ["Se", "4g", 0, 0.2919, 0], ["Cl", "4j", 0.5, 0, 0.2197]], "relaxed_in": "r²SCAN+rVV10", "starting_structure": "a calculated one from the Alexandria database"}, "ground_state": {"method": "r²SCAN+rVV10", "program": "dft", "energy_above_hull_meV_per_atom": 26, "band_gap_eV": 1.49, "magnetic_order": "none"}, "notes_on_the_results": {"notes": ["The gap with spin–orbit coupling is HSE06's, less the 0.09 eV that the coupling takes from the gap in r²SCAN on this structure."]}, "run_times": {"this_property": ["HSE06 single point with band energies (6 atoms, 72 k-points, bands at 2 k-points): 17 s on 16 vCPUs (AMD EPYC).", "r²SCAN single point, 2 runs (6 atoms): 5 s (48 k-points) and 9 s (200 k-points) on 4 vCPUs (AMD EPYC).", "r²SCAN single point with band energies, 2 runs (6 atoms, 48 k-points): 7 s (bands at 31 k-points) and 10 s (bands at 79 k-points) on 4 vCPUs (AMD EPYC).", "r²SCAN+SOC single point with band energies (6 atoms, 48 k-points, with a search for the band edges over many further k-points): 15 s on 16 vCPUs (AMD EPYC).", "Together these used 11 vCPU-minutes.", "Of these, the runs added for a study of the band edges with spin–orbit coupling (methods run: r²SCAN, r²SCAN+SOC) used 6.1 vCPU-minutes.", "A calculation may also rest on runs that weren't added for it."]}}